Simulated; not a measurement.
{"formula": "InS", "space_group": "Pnnm", "property": "electronic permittivity and Born charges", "method": {"name": "HSE06 perturbation theory, with the ions held, on the structure from r²SCAN", "program": "dft", "known_error": "In our tests of HSE06 on 19 crystals without moments, the electronic permittivity was typically 2% from the measured one, and at worst 35% too low."}, "notes": ["The indices and the reflectance, at normal incidence, hold well below the gap and above the vibrations, and the polarisability is by Clausius and Mossotti's relation. A single permittivity is a mean over directions, and the single index and the reflectance follow from the mean electronic permittivity. The principal indices are listed lowest first, and the birefringence is their spread.", "Tensors have x along a and y in the plane of a and b, and a Born tensor is that of the atom at its site's listed position, with a row for each direction of the field.", "The structure's stability wasn't tested in HSE06.", "The remaining notes are on the crystal's structure and ground state.", "The gap in r²SCAN is typically 20 to 30% too narrow, by our tests."], "structure": {"cell": {"a": 4.707, "b": 10.658, "c": 3.963}, "sites": [["In", "4g", 0.124, 0.1194, 0], ["S", "4g", 0.042, 0.6553, 0]], "relaxed_in": "r²SCAN", "starting_structure": "a calculated one from the Materials Project"}, "values": {"electronic_permittivity": 7.48, "refractive_index": 2.73, "principal_refractive_indices": [2.562, 2.638, 2.985], "birefringence": 0.423, "reflectance_below_the_gap": 0.216, "electronic_polarisability_Å3_per_formula_unit": 8.11, "electronic_permittivity_tensor": [[6.56, 0, 0], [0, 8.91, 0], [0, 0, 6.96]], "born_charges_e": [{"site": "In", "mean": 2.58, "tensor": [[2.29, -0.62, 0], [0.32, 2.71, 0], [0, 0, 2.74]]}, {"site": "S", "mean": -2.58, "tensor": [[-2.29, 0.69, 0], [0.62, -2.71, 0], [0, 0, -2.74]]}]}, "ground_state": {"method": "r²SCAN", "program": "dft", "energy_above_hull_meV_per_atom": 0, "magnetic_order": "none"}, "notes_on_the_results": {"notes": ["The field's k-mesh was a little too coarse. So the response is corrected by two thirds of the change that r²SCAN shows from that mesh to a converged one, since HSE06's electronic permittivity changed by about that share in our tests. Uncorrected, its mean is 7.42.", "The remaining notes are on the crystal's structure and ground state.", "The crystal's relaxation began in space group P2_1/c with 8 atoms in the primitive cell, and ended within 0.03 Å of the higher symmetry of space group Pnnm."]}, "run_times": {"this_property": ["HSE06 single point (8 atoms, 24 k-points): 14 s on 16 vCPUs (AMD EPYC).", "HSE06 DFPT permittivity and Born charges with their ground state, 2 runs (8 atoms): 9.1 min (24 k-points) and 19 min (108 k-points) on 16 vCPUs (AMD EPYC).", "r²SCAN DFPT permittivity and Born charges with their ground state, 2 runs (8 atoms): 38 s (108 k-points) and 38 s (80 k-points, 320-point k-mesh for the field's response in a reduced basis) on 16 vCPUs (AMD EPYC).", "Together these used 7.8 vCPU-hours."]}}